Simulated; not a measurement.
{"formula": "K2AgAs3Se6", "space_group": "P2_1/c", "property": "point defect", "of": {"defect": "K vacancy", "site": ["K", "4e", 0.0846, 0.1175, 0.2399]}, "method": {"name": "r²SCAN+rVV10 supercell at one k-point, searched from several starting structures in PBEsol, corrected for its size, and set against HSE06's band edges", "program": "VASP 6.6.1, with our DFT code for the band edges and the permittivity, and pydefect 0.10.1 for the correction"}, "notes": ["The remaining notes are on the crystal's structure and ground state.", "r²SCAN+rVV10 puts Cu's and Ag's filled d levels too high, so such a compound's gap is typically 0.6 to 1.1 eV too narrow, and can close."], "caution": "Some of these results are doubtful; see the notes after them.", "structure": {"cell": {"a": 12.598, "b": 7.504, "c": 17.93, "beta": 127.96}, "sites": [["K", "4e", 0.0846, 0.1175, 0.2399], ["K", "4e", 0.2813, 0.6331, 0.6133], ["Ag", "4e", 0.0266, 0.0097, 0.4269], ["As", "4e", 0.2816, 0.0919, 0.6575], ["As", "4e", 0.3341, 0.558, 0.3699], ["As", "4e", 0.3863, 0.169, 0.5066], ["Se", "4e", 0.0889, 0.2234, 0.056], ["Se", "4e", 0.1527, 0.6924, 0.229], ["Se", "4e", 0.2158, 0.0943, 0.9196], ["Se", "4e", 0.2522, 0.5844, 0.959], ["Se", "4e", 0.3839, 0.2098, 0.8142], ["Se", "4e", 0.4582, 0.2426, 0.6644]], "relaxed_in": "r²SCAN+rVV10", "starting_structure": "a measured one from the Crystallography Open Database"}, "values": {"host_band_gap_eV": 2.14, "stable_charges": [0, -1], "transition_levels": [{"charges": "0/-1", "above_valence_band_eV": 0.18, "below_conduction_band_eV": 1.95, "kind": "probably a shallow acceptor"}], "formation_energy_with_fermi_level_at_valence_band_top_eV": {"0": 1.27, "-1": 1.46}, "formation_energy_with_fermi_level_in_mid_gap_eV": 0.39, "growth_for_these_energies": {"favours_the_defect": "most", "chemical_potentials_from_elements_at_0_K_eV": {"K": -2.56}, "in_equilibrium_with": ["solid AgAsSe₂ (structure by analogy)", "solid AgSe₂ (structure by analogy)", "solid As₂Se₃ from the Materials Project"]}, "opposite_growth": {"chemical_potentials_from_elements_at_0_K_eV": {"K": -2.21}, "in_equilibrium_with": ["elemental As", "solid KAg₃Se₂ from the Materials Project", "solid K₄As₂Se₅ from the Materials Project"], "adds_to_formation_energy_eV": 0.35}, "unpaired_electrons": {"0": 1, "-1": 0}}, "ground_state": {"method": "r²SCAN+rVV10", "program": "our DFT code", "energy_above_hull_meV_per_atom": 0, "magnetic_order": "none"}, "notes_on_the_results": {"notes": ["Charges from +1 to −1 were calculated, in a supercell of 96 atoms whose images lie 14.7 Å apart. There, at one mean-value k-point, away from Γ, VASP relaxed six defect structures with PBEsol, and then, with r²SCAN+rVV10, the best at each charge that the defect held. A relaxation stops, often at its first step in the second functional, once it is predicted to gain under 4 meV more in the first or 8 meV in the second, and that gain is counted. One that runs out of steps may have up to 50 meV left. The size correction (after Kumagai and Oba) uses a static permittivity of 8.9 to 11.8 by axis. Of two sites it is on the one that is lowest at a charge of −1, by 0.01 eV in PBEsol. Its other charges were started only there, and on another site its levels may differ.", "Aligned by the mean electrostatic potential, HSE06's valence-band top lies 0.30 eV below r²SCAN+rVV10's, and its conduction-band bottom 0.27 eV above r²SCAN+rVV10's, whose gap is 1.57 eV with the supercell's settings. Unless it is said below, a deep level stays put while those edges move, so its depth changes by that edge's shift.", "At a charge of 0 the hole has a wide orbital made of the band's own states, so that hole's energy is counted from the valence-band top, and moves with it from r²SCAN to HSE06.", "At a charge of −1, its 7 nearest Se (at first 3.34 to 3.46 Å away) move by under 0.05 Å on average, its 2 nearest Ag (at first 3.80 to 3.93 Å away) move about 0.05 Å inwards, and its nearest As (at first 3.89 Å away) moves about 0.1 Å inwards. At a charge of 0, with one unpaired electron and 41% of the atoms' spin on four Se and three Ag, its 7 nearest Se (at first 3.34 to 3.46 Å away) move by up to 0.1 Å outwards and 0.1 Å inwards, its 2 nearest Ag (at first 3.80 to 3.93 Å away) move about 0.05 Å inwards, and its nearest As (at first 3.89 Å away) moves about 0.1 Å inwards.", "The following capture's numbers are only for information, and aren't settled, since a carrier has a wide orbital, which so small a cell confines. At a charge of 0 the defect can capture an electron from the conduction-band bottom, which frees 1.95 eV. The atoms then move, by 1.6 amu^½ Å in mass-weighted distance, and give 0.09 eV to phonons, so the emission peaks at 1.87 eV. Of that relaxation, 0.05 eV is the correction for the cell's size, mostly for the ions' polarisation beyond it. The motion and its forces are only those within the cell. They relax too little within the cell for the phonons' energy to be told from noise, but by a classical estimate the band is 0.16 eV wide at half its height at 300 K. As it came, that energy is 18 meV, for a Huang–Rhys factor of 4.9, which is only for information. The two states' parabolas cross 9.9 eV up, which is the classical barrier to capture without light. Any error in HSE06's gap passes into these energies.", "These further numbers aren't settled. At a charge of 0 the search for a trapped hole found one that is bound by 0.50 eV, but only 20% of it lies on its leading atom. The distortion that traps the hole costs 0.18 eV, so that its light would peak at 1.45 eV.", "With the Fermi level at the valence-band top, the formation energy is 1.34 eV at a charge of +1. By these runs that charge is never stable, and in a larger cell the defect may not keep it.", "With the Fermi level less than 0.68 eV below the conduction-band bottom its energy is below zero, so it would form until it had pushed the Fermi level back.", "The level (0/−1) is probably shallow, since nearly all of its depth is the correction for the cell's size."], "on_the_method": {"known_error": "This sort of defect wasn't checked systematically, but donors' levels deeper than 0.1 eV were 0.4 eV from measured ones on average, and anion vacancies' 0.6 eV; formation energies were 0.5 eV off for Schottky and Frenkel pairs, nearly all in halides, and a like calculation of neutral oxygen vacancies was 0.8 eV off."}}, "run_times": {"this_property": ["Our DFT code, r²SCAN single point, 2 runs (48 atoms): 25 s (12 k-points) and 40 s (32 k-points) on 16 vCPUs (Intel Xeon).", "Our DFT code, r²SCAN single point with band energies, 4 runs (48 atoms): from 31 s (18 k-points, bands at 4 k-points) to 2.2 min (12 k-points, bands at 55 k-points) on 16 vCPUs, summing to 5.6 min.", "Our DFT code, HSE06 single point with band energies (48 atoms, 4 k-points, bands at 3 k-points): 1.8 h on 32 vCPUs (Intel Xeon).", "Our DFT code, r²SCAN DFPT Γ-point phonons, permittivity and Born charges with their ground state (48 atoms, 12 k-points, further k-points of its own for the field's response): 22 min on 16 vCPUs (Intel Xeon).", "pydefect, finite-size charge corrections, 17 runs: 2 to 4 s each on 4 vCPUs (AMD EPYC), summing to 47 s.", "Its runs, timed or not, include those on the perfect crystal, and any on an element, but not those behind its hull of competing phases."]}}